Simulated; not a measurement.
{"formula": "Ba2SrWO6", "space_group": "R-3", "property": "core-level binding energy in X-ray photoemission", "of": {"line": "Sr 3d5/2"}, "method": {"name": "HSE06 without the valence electrons' spin–orbit coupling, with a core electron taken out of one atom in a supercell of 40 atoms, and the valence electrons relaxed (ΔSCF)", "program": "dft", "known_error": "In our tests without moments, this calculation in HSE06 put 15 measured lines of elements past Ti too low by 0.4 to 2.8 eV, so only differences between one element's crystals should be set against measurements."}, "notes": ["The hole leaves the supercell charged. The DFT code adds 0.58 eV for its periodic images, with the electrons' permittivity of 4.1 that it gives in r²SCAN.", "Counted from the valence band's top, an energy tells as much of that top as of the atom's charge, and a spectrum that is counted from the Fermi level would lie higher.", "The energies are the calculation's own, with no measured line to set their scale. In the supercell, the DFT code's search for a lower state of the electrons was off. Satellites, vibrations and surfaces are left out.", "The remaining notes are on the crystal's structure and ground state.", "In a wide-gap oxide of Ti, V, Nb, Ta, Mo or W, the gap in r²SCAN is typically 0 to 15% below the measured edge of absorption, by our tests."], "structure": {"cell": {"a": 6.125, "c": 14.634}, "sites": [["Ba", "6c", 0, 0, 0.2525], ["Sr", "3a", 0, 0, 0], ["W", "3b", 0, 0, 0.5], ["O", "18f", 0.0444, 0.4612, 0.2426]], "relaxed_in": "r²SCAN", "starting_structure": "a calculated one from the Materials Project"}, "values": {"binding_energy_from_the_valence_band_top_eV": 128.63, "counted_from": "the valence band's top"}, "ground_state": {"method": "r²SCAN", "program": "dft", "energy_above_hull_meV_per_atom": 0, "magnetic_order": "none"}, "notes_on_the_results": {"notes": ["The same calculation in plain r²SCAN gives 130.66 eV. Part of that difference is the core's own, and alike in all of the element's crystals."]}, "run_times": {"this_property": ["HSE06 single point (10 atoms, 32 k-points): 9 s on 16 vCPUs (AMD EPYC).", "r²SCAN DFPT permittivity and Born charges with their ground state (10 atoms, 4×4×4 k-mesh, further k-points of its own for the field's response): 8 s on 16 vCPUs (AMD EPYC).", "pydefect, image-charge correction: 1 s on 4 vCPUs (AMD EPYC).", "HSE06 ΔSCF core-level binding energy from a ground state and a spin-polarised core-hole run (40 atoms, 2×2×2 k-mesh): 6.8 min on 16 vCPUs (AMD EPYC).", "r²SCAN single point (10 atoms, 32 k-points): 5 s on 4 vCPUs (AMD EPYC).", "r²SCAN ΔSCF core-level binding energy from a ground state and a spin-polarised core-hole run (40 atoms, 2×2×2 k-mesh): 21 s on 16 vCPUs (AMD EPYC).", "Together these used 2.0 vCPU-hours."]}}